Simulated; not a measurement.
{"formula": "Na3Mn4F12", "space_group": "Im-3", "property": "plasma frequency and Fermi velocity", "method": {"name": "r²SCAN+U (U = 1.7 eV on Mn)", "program": "The DFT code and BoltzTraP2 26.3.1", "known_error": "In our tests on 28 metals, its plasma frequencies missed the measured ones by 13% in the median and were mostly too high, most of all in the magnets Fe and FeSn, at 1.7 and 2.6 times the measured."}, "notes": ["BoltzTraP2 interpolated the bands from 57 irreducible k-points. The sums over the Fermi surface are at 300 K, without spin–orbit coupling. The plasma frequency is Drude's, unscreened. All electrons are taken to have one mean free path λ, which isn't calculated. Correlations that make electrons heavier are left out.", "These figures depend on the U, and this method can leave a real Mott insulator metallic.", "These are the figures of the magnetic order that is given, and can change much with that order.", "The remaining notes are on the crystal's structure and ground state.", "r²SCAN+U can choose the wrong magnetic order, or give one to a crystal that really has none."], "caution": "The crystal's structure or ground state is in some doubt; see the notes after the results.", "values": {"plasma_frequency_eV": 1.76, "rms_fermi_velocity_1e5_m_per_s": 2.97, "resistivity_times_mean_free_path_1e-16_ohm_m2": 48.0, "spin_polarisation_of_current_percent": 100}, "structure": {"cell": {"a": 7.953}, "sites": [["Na", "6b", 0, 0.5, 0.5], ["Mn", "8c", 0.25, 0.25, 0.25], ["F", "24g", 0, 0.2078, 0.303]], "relaxed_in": "r²SCAN+U (U = 1.7 eV on Mn)", "starting_structure": "a calculated one from the Alexandria database"}, "ground_state": {"method": "r²SCAN+U", "program": "dft", "energy_above_hull_meV_per_atom": 15, "magnetic_order": "ferromagnetic"}, "notes_on_the_results": {"notes": ["The mean plasma frequency is 1.76 eV for the majority spin and 0.00 eV for the minority spin, which add in squares. In these sums the two spins have 0.18 and 0.00 states per eV and atom. With one relaxation time, the current's spin polarisation is 100%, in favour of the majority spin.", "The remaining notes are on the crystal's structure and ground state.", "The crystal comes out as a metal with its U, which suits insulators: a U favours moments, and an order of charges or orbitals that would open a gap can be missed."]}, "run_times": {"this_property": ["r²SCAN+U single point with band energies, 3 runs (19 atoms, 8×8×8 k-mesh, spin-polarised): from 32 s (bands at 24 k-points) to 41 s (bands at 320 k-points) on 16 vCPUs, summing to 1.8 min.", "BoltzTraP2, band interpolation and Boltzmann transport, 2 runs (19 atoms, 4 bands): 3 s (24 irreducible k-points) and 3 s (57 irreducible k-points) on 4 vCPUs (AMD EPYC).", "Together these used 29 vCPU-minutes."]}}